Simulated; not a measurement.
{"material": "amorphous SiO₂/largely crystalline HfO₂ with an oxide layer of 75% Rb and 25% Ga", "family": "dipole layers between amorphous silica and largely crystalline hafnia", "design": {"dopant": "Ga", "codopant": "Rb", "share": 75}, "added_cations_1e14_per_cm2": {"Ga": 1.81, "Rb": 5.44}, "method": "Learned potentials made this structure. NEP89 quenched the two films, and PET-MAD relaxed them, and then, with every mass set to 25 u, melted the middle of the stack at 5000 K, held it at 3200 K for 4.5 ps, cooled it to 1400 K in 9 ps and then to 100 K, and relaxed it. r²SCAN at 500 eV (PAW, Γ point, dipole correction) then relaxed it for up to 12 steps, towards 0.12 eV/Å. Atoms tagged 0 stayed where the potentials put them, and those tagged 2 moved as one body. The undoped stacks' and crystalline oxides' values were calculated beforehand in the DFT code, with the same PAW files. A threshold shift is the vacuum step of a blank, which is the same stack with a layer of HfO₂, less this stack's.", "check_against_measurements": "This method missed its check: for six elements, differences between mean shifts were 0.32 V off, where 0.25 was allowed and predicting no change gives 0.44. That supports a large change's direction, and not its size. The other quantities are unchecked. No measured shift was compared for Ga. No measured shift was compared for Rb.", "limits": "There is no silicon channel, gate metal or fixed charge, and the layer was put at the interface by hand. The potentials have no explicit long-range electrostatics. PET-MAD's energies favour large dipoles more than r²SCAN's do, so it probably exaggerates differences between layers. The slab's free faces can set its gap. The melt's height is fixed by an assumed volume for each oxide, which the added thickness mostly repeats.", "note": "This is one small glass. Its step scatters from glass to glass by 0.6 to 1.2 V, depending on the layer, so only the mean of many is a prediction. A state's shares are as the DFT code divides it among the atoms, and another division would give other shares.", "zero_of_the_shifts": "The blank only adds HfO₂ to HfO₂, which should shift nothing, yet its vacuum step lies 0.26 ± 0.05 V from that of the stack with no layer, for an unknown cause. So the zero of these shifts is unsure by about that much, and those from the blank were mostly more negative than the measured ones.", "threshold_shift_of_all_cells_V": {"mean": -1.394, "standard_error": 0.114, "cells": 125, "mean_from_the_stack_with_no_layer": -1.127}, "r2SCAN": {"vacuum_step_hafnia_less_silica_eV": -0.999, "slab_gap_eV": 3.914, "highest_filled_state_shares": {"O": 0.93, "Si": 0.05, "Hf": 0.0, "Rb": 0.01, "Ga": 0.0}, "lowest_empty_state_shares": {"O": 0.55, "Si": 0.01, "Hf": 0.2, "Rb": 0.16, "Ga": 0.08}, "threshold_shift_V": -0.907, "largest_force_left_eV_per_angstrom": 0.087, "dopants": {"Ga": {"effective_coordination_number": 3.93, "oxygen_bond_angstrom": 1.86, "share_of_its_oxygens_on_Si": 0.14, "share_of_its_oxygens_on_Hf": 0.71}, "Rb": {"effective_coordination_number": 5.54, "oxygen_bond_angstrom": 3.001, "share_of_its_oxygens_on_Si": 0.64, "share_of_its_oxygens_on_Hf": 0.32}}, "Si_O_Si_bridges": 47, "oxygens_on_one_Si": 3, "O_O_bonds": 0}, "structure_from_the_learned_potentials": {"cell_angstrom": [10.5, 10.5, 29.0], "elements": "O O O O O Si O Si O O O O Si O Si O Si O Si O O O O Si O Si Si Si O Si O O O Si O Si Si O Si Si O O Si O O Si O Si O O O O O O O Si Si O O O O Si O O O O O O Si O O Si O Hf O O O O Hf Hf O O Hf O O Hf O O Hf O Hf O O O O O Hf O Hf O O O O O O O Hf O O O Hf Hf Hf O O Hf O Hf Hf O O O Hf Hf Hf O O O O O O Hf Hf Hf O O Hf O O O O O O Hf O O O O Rb Rb O Rb Rb Rb Ga Ga O Rb", "tags": "00010111010101100110000000010110111000000010110111001100010111111011110112222121121122112121222212112222122121122112121222111122211211121111121211111111111111", "positions_angstrom": [[1.98, 3.914, 7.767], [7.871, 2.614, 7.884], [5.545, 5.747, 6.388], [5.341, 8.119, 10.224], [4.013, 0.08, 5.808], [1.411, 0.484, 12.188], [3.299, 5.321, 9.866], [8.429, 4.361, 11.914], [9.98, 6.447, 5.007], [7.872, 0.346, 12.02], [4.756, 4.007, 8.156], [5.363, 0.042, 11.255], [0.583, 4.335, 8.496], [2.215, 6.725, 11.74], [3.45, 7.063, 12.767], [0.914, 9.46, 8.746], [7.845, 2.907, 6.269], [2.06, 4.121, 11.917], [2.113, 10.407, 9.355], [8.814, 4.104, 5.748], [8.344, 1.584, 5.434], [6.611, 7.559, 8.066], [1.002, 4.284, 5.353], [5.262, 9.753, 6.424], [1.362, 9.98, 6.232], [8.335, 0.04, 5.956], [10.143, 5.045, 5.847], [6.871, 0.466, 10.689], [5.351, 8.254, 5.801], [5.444, 4.633, 12.157], [10.434, 0.978, 12.713], [2.798, 0.661, 8.06], [8.801, 2.892, 12.601], [4.441, 9.21, 11.04], [1.73, 9.618, 12.845], [9.176, 7.733, 5.645], [5.084, 4.227, 6.587], [10.095, 8.07, 6.942], [2.203, 3.553, 6.178], [0.196, 9.522, 7.297], [6.27, 3.27, 6.019], [4.989, 9.603, 8.012], [3.161, 2.911, 11.902], [9.394, 0.018, 7.211], [9.394, 1.528, 10.342], [4.33, 4.095, 9.658], [2.123, 1.965, 5.874], [2.034, 5.377, 10.867], [5.434, 8.328, 15.417], [5.596, 4.516, 10.562], [6.756, 10.362, 6.296], [8.835, 9.25, 5.027], [2.991, 7.008, 14.277], [4.163, 8.501, 12.449], [10.26, 2.956, 8.669], [2.582, 0.539, 6.461], [6.294, 7.138, 6.518], [3.179, 9.454, 10.097], [7.734, 7.048, 5.837], [4.709, 6.01, 12.582], [8.42, 4.06, 10.281], [9.116, 1.446, 11.917], [6.935, 4.591, 12.715], [9.236, 5.654, 12.277], [1.489, 0.761, 10.559], [10.331, 5.324, 7.449], [3.656, 2.764, 10.349], [0.777, 5.244, 9.855], [8.622, 2.651, 9.374], [4.494, 3.413, 12.745], [3.7, 4.014, 5.77], [6.059, 8.79, 8.946], [7.146, 7.019, 18.385], [1.812, 7.386, 22.466], [5.309, 0.703, 23.993], [0.061, 1.016, 22.167], [5.308, 3.51, 23.931], [8.844, 2.218, 20.35], [8.812, 2.136, 22.461], [5.032, 1.05, 18.652], [5.552, 4.576, 19.336], [1.809, 0.703, 23.988], [3.459, 3.758, 19.707], [8.7, 10.012, 20.15], [5.313, 8.763, 23.939], [5.313, 7.387, 22.47], [4.942, 5.746, 16.586], [1.893, 8.108, 20.238], [3.562, 10.052, 23.565], [2.494, 7.18, 16.846], [0.063, 10.054, 23.563], [3.28, 5.721, 19.168], [3.561, 1.017, 22.173], [8.812, 5.951, 23.991], [5.307, 5.949, 23.993], [7.066, 8.795, 21.988], [1.694, 1.553, 18.031], [0.061, 6.269, 22.171], [8.814, 0.876, 18.728], [5.331, 7.508, 20.363], [1.81, 5.95, 23.986], [3.561, 6.27, 22.171], [1.808, 3.51, 23.926], [7.061, 6.271, 22.178], [1.746, 1.252, 16.22], [3.555, 3.54, 21.976], [0.059, 4.799, 23.555], [5.518, 10.076, 19.984], [0.061, 8.79, 21.985], [8.501, 4.502, 19.268], [0.012, 3.61, 19.731], [3.558, 4.8, 23.557], [5.31, 2.136, 22.464], [10.157, 2.331, 18.139], [4.701, 8.347, 18.072], [7.063, 10.053, 23.569], [5.172, 2.342, 20.367], [1.81, 2.135, 22.457], [7.094, 8.698, 19.779], [1.815, 8.761, 23.934], [8.81, 3.512, 23.93], [0.056, 3.541, 21.972], [1.455, 6.0, 18.004], [5.174, 6.324, 18.442], [0.029, 8.88, 19.839], [5.283, 0.487, 16.775], [7.06, 3.544, 21.978], [7.062, 1.021, 22.179], [8.813, 8.762, 23.943], [3.748, 2.529, 18.152], [0.281, 10.499, 18.681], [7.06, 4.801, 23.562], [7.012, 3.35, 19.897], [3.741, 8.92, 19.83], [8.845, 7.528, 20.301], [8.816, 0.704, 23.99], [9.068, 6.275, 18.522], [1.781, 2.537, 20.335], [7.01, 1.94, 18.456], [7.463, 9.693, 17.931], [0.26, 5.581, 19.678], [3.57, 8.794, 21.983], [0.018, 7.73, 18.235], [8.813, 7.389, 22.471], [3.128, 0.112, 18.939], [7.213, 9.742, 9.589], [7.001, 1.903, 10.038], [2.536, 1.656, 12.671], [3.681, 10.489, 14.594], [9.222, 7.076, 9.771], [1.674, 3.898, 18.317], [0.698, 8.692, 15.285], [0.285, 3.458, 14.855], [7.181, 7.576, 13.223], [4.016, 7.146, 15.805], [5.926, 9.278, 16.875], [10.198, 5.536, 17.034], [5.297, 3.212, 15.674]]}, "structure_after_r2SCAN": {"cell_angstrom": [10.5, 10.5, 29.0], "elements": "O O O O O Si O Si O O O O Si O Si O Si O Si O O O O Si O Si Si Si O Si O O O Si O Si Si O Si Si O O Si O O Si O Si O O O O O O O Si Si O O O O Si O O O O O O Si O O Si O Hf O O O O Hf Hf O O Hf O O Hf O O Hf O Hf O O O O O Hf O Hf O O O O O O O Hf O O O Hf Hf Hf O O Hf O Hf Hf O O O Hf Hf Hf O O O O O O Hf Hf Hf O O Hf O O O O O O Hf O O O O Rb Rb O Rb Rb Rb Ga Ga O Rb", "tags": "00010111010101100110000000010110111000000010110111001100010111111011110112222121121122112121222212112222122121122112121222111122211211121111121211111111111111", "positions_angstrom": [[1.98, 3.914, 7.767], [7.871, 2.614, 7.884], [5.545, 5.747, 6.388], [5.342, 8.11, 10.213], [4.013, 0.08, 5.808], [1.445, 0.472, 12.196], [3.313, 5.318, 9.863], [8.46, 4.327, 11.91], [9.98, 6.447, 5.007], [7.842, 0.37, 12.018], [4.756, 4.007, 8.156], [5.34, 0.046, 11.226], [0.583, 4.335, 8.496], [2.282, 6.73, 11.753], [3.522, 7.043, 12.784], [0.914, 9.46, 8.746], [7.845, 2.907, 6.269], [2.067, 4.143, 11.915], [2.124, 10.394, 9.354], [8.814, 4.104, 5.748], [8.344, 1.584, 5.434], [6.611, 7.559, 8.066], [1.002, 4.284, 5.353], [5.262, 9.753, 6.424], [1.362, 9.98, 6.232], [8.335, 0.04, 5.956], [10.143, 5.045, 5.847], [6.853, 0.47, 10.678], [5.351, 8.254, 5.801], [5.476, 4.593, 12.16], [10.422, 0.855, 12.681], [2.798, 0.661, 8.06], [8.895, 2.871, 12.588], [4.443, 9.19, 11.036], [1.855, 9.63, 12.856], [9.176, 7.733, 5.645], [5.084, 4.227, 6.587], [10.095, 8.07, 6.942], [2.203, 3.553, 6.178], [0.196, 9.522, 7.297], [6.27, 3.27, 6.019], [4.989, 9.603, 8.012], [3.154, 2.927, 11.909], [9.394, 0.018, 7.211], [9.394, 1.494, 10.318], [4.337, 4.085, 9.661], [2.123, 1.965, 5.874], [2.052, 5.395, 10.865], [5.54, 8.259, 15.423], [5.607, 4.487, 10.565], [6.756, 10.362, 6.296], [8.835, 9.25, 5.027], [3.094, 6.983, 14.305], [4.233, 8.478, 12.456], [10.26, 2.956, 8.669], [2.582, 0.539, 6.461], [6.294, 7.138, 6.518], [3.173, 9.418, 10.093], [7.734, 7.048, 5.837], [4.778, 5.989, 12.585], [8.429, 4.03, 10.284], [9.132, 1.412, 11.897], [6.966, 4.497, 12.713], [9.238, 5.642, 12.251], [1.518, 0.755, 10.565], [10.331, 5.324, 7.449], [3.648, 2.763, 10.357], [0.792, 5.255, 9.851], [8.623, 2.638, 9.368], [4.498, 3.394, 12.752], [3.7, 4.014, 5.77], [6.059, 8.788, 8.943], [7.301, 6.891, 18.404], [1.982, 7.269, 22.497], [5.48, 0.586, 24.025], [0.232, 0.9, 22.198], [5.479, 3.393, 23.963], [9.016, 2.092, 20.382], [8.983, 2.019, 22.492], [5.2, 0.921, 18.696], [5.724, 4.421, 19.292], [1.98, 0.586, 24.02], [3.628, 3.633, 19.751], [8.86, 9.881, 20.185], [5.483, 8.646, 23.971], [5.483, 7.27, 22.501], [5.097, 5.667, 16.577], [2.056, 7.949, 20.258], [3.733, 9.935, 23.596], [2.64, 7.071, 16.894], [0.234, 9.937, 23.594], [3.457, 5.595, 19.199], [3.731, 0.901, 22.205], [8.982, 5.834, 24.022], [5.477, 5.833, 24.024], [7.236, 8.678, 22.02], [1.868, 1.399, 18.087], [0.232, 6.153, 22.203], [8.978, 0.743, 18.776], [5.502, 7.372, 20.38], [1.98, 5.833, 24.018], [3.731, 6.153, 22.202], [1.978, 3.394, 23.957], [7.231, 6.154, 22.209], [1.917, 1.104, 16.27], [3.725, 3.423, 22.007], [0.229, 4.682, 23.587], [5.675, 9.942, 20.015], [0.231, 8.674, 22.016], [8.665, 4.364, 19.293], [0.176, 3.485, 19.767], [3.728, 4.683, 23.589], [5.48, 2.019, 22.496], [10.331, 2.186, 18.177], [4.852, 8.223, 18.09], [7.233, 9.936, 23.601], [5.336, 2.226, 20.398], [1.98, 2.018, 22.489], [7.253, 8.567, 19.802], [1.985, 8.644, 23.966], [8.98, 3.395, 23.961], [0.227, 3.424, 22.004], [1.614, 5.902, 18.078], [5.338, 6.191, 18.452], [0.185, 8.739, 19.877], [5.428, 0.386, 16.808], [7.23, 3.427, 22.01], [7.232, 0.904, 22.211], [8.983, 8.646, 23.974], [3.89, 2.388, 18.206], [0.45, 10.355, 18.732], [7.23, 4.684, 23.594], [7.179, 3.224, 19.926], [3.9, 8.786, 19.86], [9.0, 7.4, 20.326], [8.986, 0.587, 24.022], [9.218, 6.137, 18.548], [1.954, 2.4, 20.365], [7.178, 1.801, 18.504], [7.614, 9.565, 17.954], [0.396, 5.458, 19.728], [3.74, 8.677, 22.015], [0.174, 7.6, 18.269], [8.983, 7.272, 22.502], [3.293, -0.027, 18.981], [7.21, 9.742, 9.59], [6.998, 1.902, 10.026], [2.5, 1.695, 12.69], [3.918, 10.506, 14.485], [9.273, 7.16, 9.85], [1.832, 3.791, 18.379], [0.91, 8.774, 15.442], [0.336, 3.328, 15.028], [7.299, 7.464, 13.344], [4.139, 7.068, 15.828], [6.052, 9.172, 16.9], [10.356, 5.392, 17.08], [5.309, 3.11, 15.711]]}, "run_times": ["melt and quench of 2 cells with the learned potential PET-MAD, 64 runs (158 atoms): 2,617 to 5,335 s each on 4 vCPUs (AMD EPYC, Intel Xeon).", "r²SCAN relaxation, 125 runs (158 atoms): 124 to 1,173 s each on 16 vCPUs (AMD EPYC, Intel Xeon).", "HSE06 single point, 4 runs (158 atoms): 615 to 832 s each on 16 vCPUs (Intel Xeon)."]}